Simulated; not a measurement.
{"reaction": "V(vinyl)Cl3 → VCl3 + vinyl", "what": "Loss of vinyl from trichloro(vinyl)vanadium as a radical, in the gas", "ligands": {"vinyl": "vinyl"}, "about": "Each species is calculated as one uncharged molecule in vacuum, in its lowest form found, whatever its form in a real solid, liquid or vapour. Molecules are chosen to fill series, and some have never been made.", "series": ["Loss of vinyl from M(vinyl)Cl3 as a radical, in the gas", "Loss of X from VCl3X as a radical, in the gas"], "method": {"program": "The DFT code, in Gaussian basis sets, with all electrons and scalar relativity (X2C).", "structures": "Shapes, conformers and spins were searched with the learned potential OrbMol-v2. The lowest few of each spin were then relaxed in PBE0-D3(BJ), which also gave the harmonic vibrations. That used x2c-TZVPPall on C and H, and the energies' basis on other atoms.", "energies": "Single points on those structures, each with a search for lower electronic states, in x2c-TZVPPall (quadruple zeta from K on) with added diffuse functions, and with no counterpoise correction. Open shells are unrestricted, and so is a singlet where that lowers it. Each species has the spin that is lowest in ωB97M-V, which is the main method. ωB97M(2) is a double hybrid. Its second-order term can fail badly for a partly filled d shell, above all in the first row.", "CCSD(T)": "On restricted Hartree–Fock orbitals, in x2c-TZVPPall, plus MP2's change on going to x2c-QZVPPall with added diffuse functions. Hf to Hg instead have cc-pwCVTZ-PP and cc-pwCVQZ-PP, with core potentials. The valence is correlated, with any shells just under it, and the rest is frozen. It isn't extrapolated to a complete basis. Where CCSD(T)'s reference wasn't Hartree–Fock's lowest determinant, both runs of MP2 kept that reference, by maximum overlap. ", "thermal_terms": "An ideal gas at 1 bar, of rigid rotors with PBE0-D3(BJ)'s unscaled harmonic vibrations. The entropy of modes under about 100 cm⁻¹ is damped by Grimme's formula. Only one conformer counts, so entropies and free energies of floppy molecules are rough. All the methods share these terms, and the spin–orbit shift.", "charges_and_bond_orders": "Intrinsic charges and spin populations come from the DFT code's own form of intrinsic atomic orbitals, and bond orders are Wiberg–Mayer indices in similar orbitals.", "spin_orbit_coupling": "Only degenerate radicals' first-order lowering is counted, from their PBE0 orbitals, or for a free atom from the DFT code's built-in PBE atom."}, "check_against_measurements": "This reaction counts as unchecked, as the check had too few cases like it. On 30 measured transition metals' bond enthalpies (nearly all to F, Cl or methyl, and none of them to Zr or Hf), ωB97M-V is off by a mean of 18 kJ/mol (4.8%), and passes the marks that were set beforehand.", "check_of_the_search": "Of 139 random reactions that were searched again, with 2.5 times the effort and other random starts, 0 of 263 species and 2 of 32 saddles came out over 4 kJ/mol lower. The largest fall in a barrier was 41 kJ/mol (13%). The reaction enthalpies moved by a mean of 0.1 kJ/mol (0.04%). That leaves out 1 whose repeat hadn't ended.", "doubts": ["Some of these results are doubtful; see the notes after them."], "products_less_reactants": {"enthalpy_at_298_K_kJ_per_mol": {"ωB97M-V": 190.9, "PBE0-D3(BJ)": 199.7, "r²SCAN-D4": 220.7, "ωB97M(2)": 225.7, "CCSD(T)": 217.4}, "agreement": "The 5 values agree on its sign. They span 35 kJ/mol, or 18% of ωB97M-V's.", "its_parts_kJ_per_mol": {"ωB97M-V electronic energy": 202.1, "spin–orbit shift": -1.0, "PBE0-D3(BJ) zero-point energy": -13.1, "heating to 298 K": 2.8}, "PBE0-D3(BJ)_entropy_at_298_K_J_per_mol_K": 169, "ωB97M-V_Gibbs_energy_at_1_bar_kJ_per_mol": {"298 K": 141, "500 K": 106, "700 K": 72}, "D3(BJ)_dispersion's_part_of_PBE0's_value_kJ_per_mol": 13.0}, "the_broken_bond_in_PBE0-D3(BJ)": {"ligand": "vinyl", "distances_Å": {"V–C": 1.957}, "bond_order": 0.95, "relaxed_force_constant_N_per_m": 246, "ligand's_intrinsic_charge_e": -0.16, "ligand's_Bader_charge_e": -0.26, "electronic_energy_to_part_the_unrelaxed_fragments_kJ_per_mol": 243, "their_relaxation_afterwards_kJ_per_mol": {"the rest": -17, "the ligand": -15}}, "ceilings_on_the_rate": {"method": "A rough ceiling, as no path was searched: the equilibrium constant, times the rate at which the two products would rejoin if every collision of hard spheres 5 Å across did so, and at most kT/h. A barrier to rejoining, a change of spin or the need to line up makes the real rate lower, perhaps by powers of ten. It's the forward rate alone, in the high-pressure limit, so a small molecule at a reactor's pressure can be far slower, and a surface far faster. The rates aren't checked against measurements, and an error of 10 kJ/mol changes one 8-fold at 300 °C. The methods share their entropies, whose error can be tenfold too, and isn't in the spread.", "200 °C": {"log10_of_the_rate_per_s": {"ωB97M-V": -2.3, "PBE0-D3(BJ)": -3.3, "r²SCAN-D4": -5.6, "ωB97M(2)": -6.1, "CCSD(T)": -5.2}, "spread_across_methods_in_powers_of_ten": 3.8, "in_ωB97M-V": {"set_by": "the products' parting", "ΔH_kJ_per_mol": 190, "log10_of_the_prefactor_of_exp(−ΔH/RT)_per_s": 18.6}}, "300 °C": {"log10_of_the_rate_per_s": {"ωB97M-V": 1.3, "PBE0-D3(BJ)": 0.5, "r²SCAN-D4": -1.4, "ωB97M(2)": -1.8, "CCSD(T)": -1.1}, "spread_across_methods_in_powers_of_ten": 3.2, "in_ωB97M-V": {"set_by": "the products' parting", "ΔH_kJ_per_mol": 189, "log10_of_the_prefactor_of_exp(−ΔH/RT)_per_s": 18.5}}, "400 °C": {"log10_of_the_rate_per_s": {"ωB97M-V": 3.9, "PBE0-D3(BJ)": 3.2, "r²SCAN-D4": 1.6, "ωB97M(2)": 1.2, "CCSD(T)": 1.8}, "spread_across_methods_in_powers_of_ten": 2.7, "in_ωB97M-V": {"set_by": "the products' parting", "ΔH_kJ_per_mol": 187, "log10_of_the_prefactor_of_exp(−ΔH/RT)_per_s": 18.4}}}, "species": [{"species": "V(vinyl)Cl3", "name": "trichloro(vinyl)vanadium", "formula": "C2H3Cl3V", "spin": "doublet", "⟨S²⟩_in_ωB97M-V": 0.762, "starts_relaxed": {"by the learned potential": 24, "by DFT, until clearly higher": 1}, "in_PBE0-D3(BJ)": {"bonds_to_the_centre": [{"ligand": "vinyl", "count": 1, "distances_Å": {"V–C": 1.957}, "bond_order": 0.95, "relaxed_force_constant_N_per_m": 246, "ligand's_intrinsic_charge_e": -0.16}, {"ligand": "Cl", "count": 1, "distances_Å": {"V–Cl": 2.151}, "bond_order": 0.96, "relaxed_force_constant_N_per_m": 248, "ligand's_intrinsic_charge_e": -0.37}, {"ligand": "Cl", "count": 2, "distances_Å": {"V–Cl": 2.134}, "bond_order": 1.0, "relaxed_force_constant_N_per_m": 257, "ligand's_intrinsic_charge_e": -0.33}], "angles_degrees": {"C–V–Cl": [102, 111], "Cl–V–Cl": [112, 119]}, "centre's_charge_e": {"intrinsic": 1.19, "Bader": 1.82}, "centre's_intrinsic_spin_population": 1.08, "dipole_moment_D": 2.24, "highest_filled_level_eV": -7.67, "orbital_gap_eV": 3.51, "zero_point_energy_kJ_per_mol": 119.0, "entropy_at_298_K_J_per_mol_K": 407, "strongest_harmonic_infrared_bands_[cm⁻¹,km/mol]": [[481, 138], [523, 143], [586, 74], [1010, 22], [1418, 28]], "atoms_Å": "V 0.000 0.000 0.000; C -1.577 -0.788 -2.283; C -0.814 0.177 -1.771; H -1.782 -1.709 -1.750; H -2.029 -0.691 -3.268; H -0.624 1.093 -2.329; Cl -0.521 -1.889 0.889; Cl -0.883 1.632 1.054; Cl 2.079 0.097 -0.469"}}, {"species": "VCl3", "name": "vanadium trichloride", "formula": "Cl3V", "spin": "triplet", "⟨S²⟩_in_ωB97M-V": 2.016, "spins_tried": ["singlet", "triplet"], "electronic_energies_of_other_low_spins_over_this_one_kJ_per_mol": {"broken-symmetry singlet (a mixture of spins, with ⟨S²⟩ = 0.93 in ωB97M-V)": {"ωB97M-V": 37.4, "PBE0-D3(BJ)": 37.2, "r²SCAN-D4": 33.5, "ωB97M(2)": 37.1}}, "starts_relaxed": {"by the learned potential": 22, "by DFT, until clearly higher": 10}, "in_PBE0-D3(BJ)": {"bonds_to_the_centre": [{"ligand": "Cl", "count": 1, "distances_Å": {"V–Cl": 2.143}, "bond_order": 0.99, "relaxed_force_constant_N_per_m": 260, "ligand's_intrinsic_charge_e": -0.38}, {"ligand": "Cl", "count": 2, "distances_Å": {"V–Cl": 2.154}, "bond_order": 0.94, "relaxed_force_constant_N_per_m": 244, "ligand's_intrinsic_charge_e": -0.4}], "angles_degrees": {"Cl–V–Cl": [114, 123]}, "centre's_charge_e": {"intrinsic": 1.19, "Bader": 1.69}, "centre's_intrinsic_spin_population": 2.1, "dipole_moment_D": 0.61, "highest_filled_level_eV": -7.94, "orbital_gap_eV": 3.92, "zero_point_energy_kJ_per_mol": 9.8, "entropy_at_298_K_J_per_mol_K": 342, "strongest_harmonic_infrared_bands_[cm⁻¹,km/mol]": [[457, 253], [515, 155]], "atoms_Å": "V 0.000 0.000 0.000; Cl -0.416 1.037 -1.829; Cl -1.446 -0.212 1.583; Cl 1.902 -0.922 0.418"}}, {"species": "vinyl", "name": "vinyl radical", "formula": "C2H3", "smiles": "[CH]=C", "spin": "doublet", "⟨S²⟩_in_ωB97M-V": 0.762}], "notes_on_the_results": {"doubts": ["ωB97M-V's reaction energy is 26 kJ/mol below CCSD(T)'s 229 (both electronic), so the main value is unsure.", "The DFT code warned of VCl3 in CCSD(T) (reference not lowest), so that method's value is less sure."]}, "run_times": ["search over shapes, conformers and spins, with the learned potential OrbMol-v2, 3 runs (4 to 9 atoms): 14 to 44 s each on 4 vCPUs (AMD EPYC).", "PBE0-D3(BJ) relaxations and vibrations, in the DFT code, 3 runs (4 to 9 atoms): 19 to 1,504 s each on 4 vCPUs (AMD EPYC).", "single points in four functionals, with PBE0's charges and bond orders, in the DFT code, 4 runs (4 to 9 atoms): 16 to 322 s each on 4 vCPUs (AMD EPYC).", "CCSD(T) in a triple-zeta basis, and MP2 in a quadruple-zeta one, in the DFT code (9 atoms): 954 s on 16 vCPUs (AMD EPYC).", "CCSD(T) in a triple-zeta basis, and MP2 in a quadruple-zeta one, in the DFT code, 2 runs (4 atoms): 138 to 175 s each on 8 vCPUs (AMD EPYC).", "CCSD(T) in a triple-zeta basis, and MP2 in a quadruple-zeta one, in the DFT code (5 atoms): 8 s on 4 vCPUs (AMD EPYC).", "PBE0-D3(BJ) single points of the two unrelaxed fragments, in the DFT code (4 atoms): 20 s on 4 vCPUs (AMD EPYC)."]}